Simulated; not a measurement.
{"formula": "NaOH", "space_group": "Cmcm", "property": "Seebeck coefficient against doping and temperature", "of": {"carriers": "electrons"}, "method": {"name": "Boltzmann equation at a constant relaxation time, on HSE06's bands with spin–orbit coupling, as our own script fitted them to its levels and r²SCAN's", "program": "The DFT code and BoltzTraP2 26.3.1", "known_error": "In our only tests with gaps over 1 eV in r²SCAN, on three oxides and TiCoSb, whose gaps reach 2.2 eV, it fell short of all 14 measured coefficients, typically by a third."}, "notes": ["BoltzTraP2 interpolated the bands from 340 k-points that symmetry leaves distinct, and misses further points near the edges by about 3 meV.", "Each mass is that of one parabolic band with as many electrons and the same conductivity or Seebeck coefficient.", "The values without an axis are for grains of all orientations side by side.", "While one sign of carrier conducts, the coefficient depends on how the relaxation time changes with energy, and not on its length. The second set of values has scattering in proportion to the density of states, which in doped crystals missed measurements by more, nearly always falling short, and sometimes had the wrong sign.", "The highest power factor is sought among the dopings of 10¹⁷ to 10²¹ per cm³ that give the coefficient the carriers' own sign, and leave the Fermi level within 0.5 eV of the gap.", "Doping only moves the Fermi level in the static crystal's bands, which is crude at 10²¹ per cm³. Phonon drag and polarons are left out, and whether the crystal can be so doped or so heated isn't calculated.", "The remaining notes are on the crystal's structure and ground state.", "A real form can lie above another if it is made at high pressure or temperature. DFT can also misrank two forms, as r²SCAN puts rutile above anatase, and hcp Co above bcc.", "The gap in r²SCAN+rVV10 is typically 20 to 30% too narrow, by our tests."], "caution": "Some of these results are doubtful; see the notes after them.", "values": {"net_doping_per_cm3": [1e+18, 1e+19, 1e+20, 1e+21], "seebeck_coefficient_microvolt_per_K": {"300 K": [-406, -215, -70, null], "600 K": [-496, -300, -126, null], "900 K": [-550, -353, -168, null]}, "seebeck_coefficient_with_scattering_by_density_of_states_microvolt_per_K": {"300 K": [-356, -172, -45, null], "600 K": [-447, -254, -89, null], "900 K": [-500, -304, -125, null]}, "seebeck_coefficient_by_axis_microvolt_per_K": {"a": {"300 K": [-406, -215, -70, null], "600 K": [-496, -300, -126, null], "900 K": [-550, -353, -169, null]}, "b": {"300 K": [-406, -215, -70, null], "600 K": [-496, -300, -126, null], "900 K": [-549, -352, -168, null]}, "c": {"300 K": [-406, -215, -69, null], "600 K": [-496, -300, -126, null], "900 K": [-549, -352, -168, null]}}, "conductivity_over_relaxation_time_1e18_per_ohm_m_s": {"300 K": [0.055, 0.55, 5.3, null], "600 K": [0.054, 0.53, 5.2, null], "900 K": [0.052, 0.52, 5.1, null]}, "conductivity_over_relaxation_time_by_axis_1e18_per_ohm_m_s": {"a": {"300 K": [0.056, 0.56, 5.4, null], "600 K": [0.055, 0.55, 5.3, null], "900 K": [0.054, 0.54, 5.2, null]}, "b": {"300 K": [0.05, 0.5, 4.8, null], "600 K": [0.049, 0.49, 4.7, null], "900 K": [0.048, 0.47, 4.6, null]}, "c": {"300 K": [0.058, 0.58, 5.6, null], "600 K": [0.057, 0.57, 5.5, null], "900 K": [0.055, 0.55, 5.4, null]}}, "fermi_level_above_the_conduction_band_bottom_eV": {"300 K": [-0.06, 0.01, 0.15, null], "600 K": [-0.17, -0.04, 0.13, null], "900 K": [-0.3, -0.12, 0.11, null]}, "conductivity_mass_in_electron_masses": {"300 K": [0.51, 0.52, 0.53, null], "600 K": [0.53, 0.53, 0.54, null], "900 K": [0.54, 0.54, 0.55, null]}, "seebeck_mass_in_electron_masses": {"300 K": [0.5, 0.51, 0.51, null], "600 K": [0.51, 0.51, 0.52, null], "900 K": [0.51, 0.52, 0.52, null]}, "highest_power_factor_over_relaxation_time_1e10_W_per_m_K2_s": {"300 K": 3.0, "600 K": 8.2, "900 K": 15}, "doping_at_that_power_factor_per_cm3": {"300 K": 3e+19, "600 K": 9e+19, "900 K": 2e+20}, "seebeck_coefficient_at_that_power_factor_microvolt_per_K": {"300 K": -129, "600 K": -131, "900 K": -134}, "gap_of_these_bands_eV": 4.91}, "structure": {"cell": {"a": 3.368, "b": 10.839, "c": 3.357}, "sites": [["Na", "4c", 0, 0.1597, 0.25], ["O", "4c", 0, 0.3697, 0.25], ["H", "4c", 0, 0.4585, 0.25]], "relaxed_in": "r²SCAN+rVV10", "starting_structure": "a calculated one from the Materials Project"}, "ground_state": {"method": "r²SCAN+rVV10", "program": "dft", "energy_above_hull_meV_per_atom": 12, "magnetic_order": "none"}, "notes_on_the_results": {"notes": ["The bands are r²SCAN's, corrected by a fit to HSE06's own levels at 75 k-points. Near the edges the fit misses a point that is left out of it by about 1 meV, on average.", "The bands have a gap of 4.91 eV, against a gap of 3.79 eV in r²SCAN with spin–orbit coupling.", "Within 0.3 eV of their bottom, the conduction bands have minima at Γ (one valley).", "A null Seebeck coefficient at one doping is where the Fermi level would lie over 0.5 eV beyond the gap, which wasn't calculated.", "The remaining notes are on the crystal's structure and ground state.", "The crystal lies 12 meV per atom above another structure of this formula, one from the Materials Project in space group Pbcm."]}, "run_times": {"this_property": ["r²SCAN single point, 2 runs (6 atoms): 5 s (189 k-points) and 6 s (648 k-points) on 4 vCPUs (AMD EPYC).", "r²SCAN single point with band energies, 2 runs (6 atoms, 189 k-points): 4 s (bands at 4 k-points) and 6 s (bands at 168 k-points) on 4 vCPUs (AMD EPYC).", "r²SCAN+SOC single point with band energies, 2 runs (6 atoms, 189 k-points): 5 s (bands at 115 k-points) and 8 s (bands at 222 k-points) on 16 vCPUs (Intel Xeon).", "r²SCAN+SOC single point with band energies, 2 runs (6 atoms, 189 k-points): 11 s (bands at 27 k-points) and 16 s (bands at 42 k-points) on 4 vCPUs (Intel Xeon).", "Gaussian-process model of a hybrid's correction to the bands, 3 runs: 1 to 2 s each on 4 vCPUs (AMD EPYC), summing to 5 s.", "HSE06+SOC single point with band energies, 2 runs (6 atoms, 100 k-points, light settings): 20 s (bands at 28 k-points) and 25 s (bands at 20 k-points) on 16 vCPUs (Intel Xeon).", "BoltzTraP2, band interpolation and Boltzmann transport (6 atoms, 5 bands, 340 irreducible k-points): 10 s on 4 vCPUs (AMD EPYC).", "BoltzTraP2, band interpolation and search for valleys (6 atoms, 5 bands, 340 irreducible k-points): 6 s on 4 vCPUs (AMD EPYC).", "Together these used 20 vCPU-minutes."]}}